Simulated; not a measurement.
{"formula": "ZnInAsTe", "space_group": "R3m", "property": "point defect", "of": {"defect": "As vacancy"}, "method": {"name": "HSE06 supercell at one k-point, with the atoms held where r²SCAN+rVV10 left them after a search in PBEsol, and corrected for its size", "program": "VASP 6.6.1, with our DFT code for the band gap and the permittivities, and pydefect 0.10.1 for the correction", "known_error": "Seven anion vacancies' levels were 0.5 eV from measured ones on average."}, "notes": ["Charges from +3 to −3 were calculated, in a supercell of 48 atoms whose images lie 11.4 Å apart. There, at one mean-value k-point, away from Γ, VASP relaxed 19 defect structures with PBEsol, and then, with r²SCAN+rVV10, the best at each charge that the defect held. A relaxation stops, often at its first step in the second functional, once it is predicted to gain under 4 meV more in the first or 8 meV in the second, and that gain is counted. One that runs out of steps may have up to 50 meV left. The size correction (after Kumagai and Oba) uses a static permittivity of 12.9.", "Only the nearest neighbours are listed, so longer bonds may be left out.", "The remaining notes are on the crystal's structure and ground state.", "Without spin–orbit coupling, a narrow gap in r²SCAN+rVV10 of a compound of Sb, Te, Hg or Tl can be too wide as well as too narrow.", "With spin–orbit coupling a gap in r²SCAN+rVV10 is usually too narrow, so it needn't be nearer the real one than the gap without."], "caution": "Some of these results are doubtful; see the notes after them.", "structure": {"cell": {"a": 4.303, "c": 21.095}, "sites": [["Zn", "3a", 0, 0, 0], ["In", "3a", 0, 0, 0.4875], ["As", "3a", 0, 0, 0.1149], ["Te", "3a", 0, 0, 0.6227]], "relaxed_in": "r²SCAN+rVV10", "starting_structure": "a calculated one, made by putting other elements into a structure from the Materials Project or the Crystallography Open Database and relaxing it with the learned potential PET-OMat"}, "values": {"host_band_gap_eV": 1.01, "stable_charges": [3, 1, -1], "further_charges_may_be_stable": true, "transition_levels": [{"charges": "+3/+1", "above_valence_band_eV": 0.14, "below_conduction_band_eV": 0.87}, {"charges": "+1/-1", "above_valence_band_eV": 0.71, "below_conduction_band_eV": 0.3}]}, "ground_state": {"method": "r²SCAN+rVV10", "program": "our DFT code", "energy_above_hull_meV_per_atom": 10, "magnetic_order": "none"}, "notes_on_the_results": {"notes": ["VASP then ran HSE06 on five of the defect's structures and on the perfect cell, with the atoms held. Those are the states that were stable in r²SCAN or might become so, and the hybrid hasn't tested any other charge. The valence-band top is the perfect cell's highest level, moved by r²SCAN's step from its k-point to the true top, and the gap of 1.0 eV is HSE06's by our DFT code. These values leave out spin–orbit coupling, which narrows the ground state's gap by 0.19 eV.", "As the Fermi level rises through the gap, the defect's charge goes from +3 to +1, then −1. (+3/+1) lies 0.14 eV above the valence-band top and 0.87 eV below the conduction-band bottom. It takes more than one electron at once (negative U), and there the charge +2 lies 0.35 eV higher. (+1/−1) lies 0.71 eV above the valence-band top and 0.30 eV below the conduction-band bottom. It takes more than one electron at once, but there the charge 0 lies 0.03 eV higher, so near that a negative U isn't shown.", "Counting from the valence-band top, the study from r²SCAN+rVV10's energies, in the same gap, has (+1/−1) at 0.58 eV.", "At a charge of +3, its nearest Zn (at first 2.42 Å away) moves about 0.7 Å outwards, and its 3 nearest In (at first 2.62 Å away) move about 0.6 Å outwards. At a charge of +1, its nearest Zn (at first 2.42 Å away) moves about 0.65 Å outwards, and its 3 nearest In (at first 2.62 Å away) move by up to 0.6 Å outwards and 0.5 Å inwards. At a charge of −1, one In atom nearby moves 1.0 Å towards the site, and then has 2 As at 2.85 Å, 1 Te at 2.97 Å and 2 In at 3.03 Å, while 2 other In atoms move 0.5 Å towards the site.", "That near the valence-band top, and at so high a charge, (+3/+1) may not lie in the gap at all, given the error of the correction for the cell's size.", "The study in r²SCAN has these doubts, which the hybrid hasn't tested. With the Fermi level at the valence-band top, Te on As's site and a distant vacancy of Te together cost 0.8 eV less, so there this vacancy may turn into such a pair."]}, "run_times": {"this_property": ["Our DFT code, r²SCAN single point, 2 runs (4 atoms): 5 s (108 k-points) and 6 s (392 k-points) on 4 vCPUs.", "Our DFT code, r²SCAN single point with band energies, 5 runs (4 atoms, 196 k-points): from 7 s (bands at 4 k-points) to 19 s (bands at 150 k-points) on 4 vCPUs, summing to 52 s.", "Our DFT code, HSE06 single point with band energies (4 atoms, 196 k-points, bands at 2 k-points): 53 s on 16 vCPUs (AMD EPYC).", "Our DFT code, r²SCAN DFPT Γ-point phonons, permittivity and Born charges with their ground state (4 atoms, 392 k-points, further k-points of its own for the field's response): 73 s on 16 vCPUs (AMD EPYC).", "pydefect, finite-size charge corrections, 26 runs: 2 to 3 s each on 4 vCPUs, summing to 55 s.", "Its runs, timed or not, include those on the perfect crystal, and the semilocal search for the defect's structures."]}}